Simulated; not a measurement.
{"step": "Mo(cyclo[CCHCHCHCH])(Cp)* → Mo(Cp)* + cyclo[CCHCHCHCH]*", "abbreviations": {"Cp": "cyclopentadienyl, C5H5"}, "face": "hexagonal MoSi₂(10-11)", "about": "Part of a network of reactions for the thermal atomic layer deposition of MoSi2 on itself. The slab was cut from the crystal at rev-vdW-DF2's lattice (a = 4.612, c = 6.600 Å), and is 6.8 Å thick, with its lowest 45% of atoms held and Si outermost. In rev-vdW-DF2 it had the lowest surface energy, by only 0.7%, of 24 endings of 6 low-index faces that aren't polar, each in its smallest cell, at chemical potentials midway between those of the film's equilibria with its two neighbouring solids. In rev-vdW-DF2's tests of this slab with Cl, CO and an adatom, a finer k-mesh than the energies' moved an energy of adsorption by up to 0.02 eV (1.5%), a wider cell (where the site was the same) by 0.02 eV (1.3%), and more held layers by 0.03 eV (2.0%), where the percentages are of those energies' mean size. The solid MoSi2 of a cycle's reactions is the usual form, against which this one's static energy is +0.028 eV an atom in rev-vdW-DF2. The film is taken to be this form of the crystal, though it may grow in another, or be amorphous.", "method": "Plane-wave PAW DFT in our DFT code. rev-vdW-DF2 made the structures and vibrations, from starts that learned potentials proposed, and r²SCAN+rVV10, optB88-vdW and RPBE are single points on those structures. optB88-vdW is close kin to rev-vdW-DF2, so their agreement shows little, and RPBE has no dispersion, so it binds large fragments too weakly. A star marks what is adsorbed. Each fragment is alone in its cell on a clean face, where a film that grows is crowded and rough. Energies are electronic, with no zero-point energy unless they say so. The slab is Mo30Si70, with its lowest 45 atoms held, in a cell of 1.78 nm² by 25 Å, with a dipole correction. Its k-mesh is 2×2 shifted for structures and 2×2 shifted for energies, which are extrapolated from a Gaussian smearing of 0.2 eV. Each energy had a search for lower electronic states. rev-vdW-DF2's also tested for a magnet, and the other methods have spin only where it found one. Wavenumbers are with the slab held still, so by the reduced mass the stretch of a bond to one of its atoms is too low, by up to about half where that atom is much the lighter. Reactants and products are each at their lowest found, and apart, from runs that aren't among those timed here. Atoms count as bonded within 1.22 times the sum of their covalent radii plus 0.1 Å, and hollows of different stacking aren't told apart.", "search": "The learned potential PET-MAD began 32 scans, and refined the lowest, which it also tried at 24 other places. Another learned potential climbed from 32 copies of the lowest tops. DFT tried 2 of the lowest paths, and a lower one may exist. Moves between sites and conformers are taken to be faster than the step. One calculator jumped between all these structures, which is the likely cause of any warning on its trajectory's energy.", "known_errors": ["Against 15 barriers of small molecules on Ru, Rh, Ir and NiAl, derived from measurements (three are those of functionals that match molecular beams, one of them RPBE), the mean absolute error was 0.41 eV (46% of the mean size) in rev-vdW-DF2, 0.50 (55%) in r²SCAN+rVV10, 0.35 (39%) in optB88-vdW and 0.16 (18%) in RPBE. On average rev-vdW-DF2 put the 7 from the gas 0.56 eV (77%) too low, the 5 splittings on the surface 0.29 eV (31%) too low and the 3 recombinations 0.28 eV (22%) too high. In rev-vdW-DF2, 29 differences between them of over 0.2 eV (0.87 on average) were 58% off, and 86% had the right sign. So rev-vdW-DF2 missed our pass mark (0.2 eV and 25%, with differences under 50% off and 85% right in sign). RPBE met it. Trends between faces are barely tested. No measured case had a halogen, a precursor or a large ligand, or was on Mo or a silicide.", "In all 26 whole reactions that were checked against tabulated enthalpies (of metal halides, carbonyls and RuO₄), all four methods put the way from the gaseous precursor to the film too far uphill, by a mean 1.6 to 1.9 eV a molecule (47% to 57% of the mean size). Their spread doesn't show this error, and how it's shared among the steps is unknown.", "A random 162 steps were searched again on PET-MAD alone, about three times as hard and from another seed. In rev-vdW-DF2 its top was over 0.1 eV lower (about 14% of a typical barrier) in 24, and that much higher in 11. Only 10 of the lower ones were converged saddles that lead to the products, and those were at most 0.5 eV lower.", "As a test of the program alone, VASP made r²SCAN+rVV10 single points on the same structures for 1099 steps of smaller fragments without spin. Its barriers differed from our DFT code's by a mean 0.004 eV (0.6% of their mean size), and by at most 0.03."], "outcome": "The top is a saddle that was converged on DFT's forces, with a negative curvature along its mode. DFT relaxations from its two sides gave the structures before and after it. Those could stop at 0.05 eV/Å, so either may be a shelf and no true minimum.", "top_above_the_reactants_eV": {"rev-vdW-DF2": 0.36, "r²SCAN+rVV10": 0.34, "optB88-vdW": 0.33, "RPBE": 0.27, "range": "0.09 eV, 28% of their mean size (0.03 eV without RPBE)"}, "reaction_energy_eV": {"rev-vdW-DF2": -0.34, "r²SCAN+rVV10": -0.38, "optB88-vdW": -0.34, "RPBE": -0.3, "range": "0.08 eV, 24% of their mean size (0.04 eV without RPBE)", "signs": "agree"}, "rates": {"about": "By transition-state theory, at kT/h over the highest in free energy of the top and the two sides, with no tunnelling, diffusion or count of equivalent paths. Where two fragments meet, a constant is per site, and is to be multiplied by both coverages. The adsorbate's atoms vibrate harmonically on a rigid slab, with imaginary modes and those under 50 cm⁻¹ raised to that, which understates the entropy of what is loosely bound.", "°C": [200, 300, 400], "forward": {"rev-vdW-DF2_zero_point_change_to_the_top_eV": -0.02, "rev-vdW-DF2_prefactor_over_the_top_at_300_°C_per_s": "4.6e+12", "log10_rate_constant_per_s": {"rev-vdW-DF2": [9.0, 9.7, 10.1], "r²SCAN+rVV10": [9.2, 9.8, 10.3], "optB88-vdW": [9.4, 10.0, 10.4], "RPBE": [10.0, 10.5, 10.8], "range": [1.0, 0.8, 0.7], "range_without_RPBE": [0.4, 0.3, 0.3]}}, "backward": {"rev-vdW-DF2_zero_point_change_to_the_top_eV": -0.02, "rev-vdW-DF2_prefactor_over_the_top_at_300_°C_per_s": "4.5e+12", "log10_rate_constant_per_s": {"rev-vdW-DF2": [5.4, 6.7, 7.6], "r²SCAN+rVV10": [5.1, 6.4, 7.4], "optB88-vdW": [5.7, 7.0, 7.8], "RPBE": [6.7, 7.8, 8.5], "range": [1.6, 1.4, 1.1], "range_without_RPBE": [0.6, 0.6, 0.4]}}}, "in_rev-vdW-DF2": {"apart": {"Mo(cyclo[CCHCHCHCH])(Cp)*": "Mo to 1 Mo and 4 Si; C to 1 Si (×2)", "Mo(Cp)*": "Mo to 1 Mo and 4 Si", "cyclo[CCHCHCHCH]*": "C to 1 Mo and 1 Si; C to 1 Si"}, "along_the_path": {"before": {"eV_against_the_top_on_the_structures_mesh": -0.38, "parting_Mo1–C12_Å": 2.32, "bonded": "Mo to 1 Mo and 4 Si; C to 1 Si (×2)"}, "top": {"eV_against_the_top_on_the_structures_mesh": 0.0, "parting_Mo1–C12_Å": 3.21, "bonded": "Mo to 1 Mo and 4 Si; C to 1 Si (×2)"}, "after": {"eV_against_the_top_on_the_structures_mesh": -0.22, "parting_Mo1–C12_Å": 3.69, "bonded": "Mo to 1 Mo and 4 Si; C to 1 Si (×2)"}}, "at_the_top": {"bonds_to_the_slab_Å": {"Mo1–Si(s)": [2.48, 2.52, 2.53, 2.59], "Mo1–Mo(s)": [3.01], "C12–Si(s)": [1.86], "C13–Si(s)": [2.01]}, "own_bonds_Å": {"Mo1–C2": 2.37, "Mo1–C4": 2.37, "C2–C4": 1.42, "Mo1–C6": 2.3, "C4–C6": 1.43, "Mo1–C8": 2.31, "C6–C8": 1.44, "Mo1–C10": 2.35, "C2–C10": 1.43, "C8–C10": 1.42, "C12–C13": 1.5, "C13–C15": 1.46, "C15–C17": 1.38, "C12–C19": 1.39, "C17–C19": 1.43}, "bader_charge_e": -0.9, "bader_charges_e": {"Mo1": 0.64, "C2": -0.13, "C4": -0.11, "C6": -0.15, "C8": -0.14, "C10": -0.12, "C12": -0.78, "C13": -0.51, "C15": -0.04, "C17": -0.03, "C19": -0.04}, "work_function_eV": {"clean": 5.08, "with_it": 4.44}, "d_band_centre_of_the_bonded_atoms_when_clean_eV": -0.27, "largest_move_of_a_slab_atom_Å": 0.29, "wavenumbers_cm-1": "4 64 75 81 90 100 153 159 193 208 232 324 336 340 345 560 576 584 623 730 779 801 802 812 815 818 820 831 872 877 891 900 984 988 997 998 1042 1046 1052 1085 1099 1186 1225 1242 1338 1340 1344 1360 1400 1408 1484 3015 3101 3114 3127 3129 3131 3139 3147 3155", "structure_Å": "Mo1 0.00 0.00 1.02; C2 -1.80 -0.88 2.29; H3 -2.73 -1.21 1.83; C4 -1.52 0.42 2.79; H5 -2.21 1.26 2.80; C6 -0.18 0.43 3.28; H7 0.34 1.29 3.71; C8 0.36 -0.89 3.13; H9 1.35 -1.21 3.42; C10 -0.64 -1.70 2.52; H11 -0.56 -2.77 2.30; C12 3.17 -0.18 1.52; C13 3.44 1.27 1.81; H14 2.59 1.96 1.93; C15 4.49 1.28 2.82; H16 4.89 2.17 3.29; C17 4.85 -0.02 3.09; H18 5.65 -0.34 3.76; C19 4.06 -0.91 2.29; H20 4.20 -1.99 2.23; Mo(s) -1.28 -0.01 -1.70; Si(s) 0.98 1.26 -0.94; Si(s) 0.20 -1.98 -0.46; Si(s) 2.27 -0.69 -0.02; Si(s) -1.35 1.89 0.04; Si(s) 4.05 1.72 -0.06"}}, "notes": ["Whatever has over nine atoms other than H is in a wider cell than the rest. Each energy is taken against its own cell's clean slab."], "doubts": ["Some of these results are doubtful; see the notes after them."], "notes_on_the_results": {"doubts": ["On a rigid slab the saddle has no imaginary mode, so its lowest one is left out of the rates."]}, "run_times": ["a search for a fragment's poses with the learned potential PET-MAD (120 atoms): 1,393 s on 16 vCPUs (AMD EPYC).", "a search for a step's saddles with the learned potential PET-MAD (120 atoms): 2,600 s on 16 vCPUs (AMD EPYC).", "rev-vdW-DF2 search for a saddle and its ends in our DFT code, with the learned potential PET-MAD choosing the steps (120 atoms): 3,435 s on 16 vCPUs (Intel Xeon).", "rev-vdW-DF2 relaxation of a slab in our DFT code (100 atoms): 159 s on 16 vCPUs (Intel Xeon).", "rev-vdW-DF2 single point on a slab in our DFT code, with a search for lower electronic states, 3 runs (100 to 120 atoms): 22 to 442 s each on 16 vCPUs (AMD EPYC, Intel Xeon).", "r²SCAN+rVV10 single point on a slab in our DFT code, with a search for lower electronic states, 2 runs (100 to 120 atoms): 117 to 324 s each on 16 vCPUs (AMD EPYC, Intel Xeon).", "optB88-vdW single point on a slab in our DFT code, with a search for lower electronic states, 2 runs (100 to 120 atoms): 34 to 35 s each on 16 vCPUs (AMD EPYC).", "RPBE single point on a slab in our DFT code, with a search for lower electronic states, 2 runs (100 to 120 atoms): 27 to 32 s each on 16 vCPUs (AMD EPYC, Intel Xeon).", "searches for saddles and their ends with a learned potential, and not DFT (120 atoms): 30 s on one shared H100.", "rev-vdW-DF2 force constants of an adsorbate by finite differences in our DFT code, 4 runs (120 atoms): 561 to 2,622 s each on 16 vCPUs (AMD EPYC, Intel Xeon)."]}